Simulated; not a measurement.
{"formula": "C24H16Cl4Hg2N6", "space_group": "P-1", "property": "orbital make-up of the electronic states", "method": {"name": "r²SCAN+rVV10, with Löwdin's projections of the states", "program": "our DFT code", "known_error": "In our tests on 61 crystals, our DFT code and VASP agreed within 0.05 eV on a centre and 1 point on a share nine times in ten, but another choice of orbitals often changes a share by 10 to 60% of itself, and typically moves a centre by 0.1 eV, or by 0.3 for an early metal's d and 0.7 for a metal's p."}, "notes": ["Our DFT code projects the states on free atoms' orbitals, made orthogonal by Löwdin's method, and our own script averages over energy, so counts and shares are approximate.", "A shell's centre is the mean energy of the middle 80% of its filled states, over all its element's atoms, and its marks are the means around their 10% and 90% points. Its count includes its share of the bonds, so a formally empty shell has one too.", "What a shell has below the lowest energy that is counted, as in the 2s bands of N, O and F, is left out, so its count can be short.", "Energies are from the valence-band top, and states are counted down to −12 eV, or −17 for Hg 5d. A shell may have gaps between its marks, so its centre is a mean and needn't be a level. Weight in a distant band can pull a mark far out, and the centre too.", "The shares of the highest filled and the lowest empty state are means over any states that are degenerate with them. Those within 0.3 eV can differ, since a flatter band nearby can outweigh that state.", "The rest of the states lies in shells that aren't named, such as most elements' outer s, or in no orbital, as between the atoms. Most metals' empty p shells aren't projected on, so their neighbours' counts and shares take in part of that weight.", "These states are calculated without spin–orbit coupling, which would split Hg 5d.", "The remaining notes are on the crystal's structure and ground state.", "In a crystal of molecules, the gap in r²SCAN+rVV10 was typically 35 to 45% narrower than by G₀W₀ in our tests."], "caution": "The crystal's structure or ground state is in some doubt; see the notes after the results.", "values": {"filled_shells": {"Hg 5d": {"electrons_per_atom": 9.9, "centre_eV": -5.05, "lower_mark_eV": -5.8, "upper_mark_eV": -3.0}, "C 2p": {"electrons_per_atom": 2.7, "centre_eV": -4.92, "lower_mark_eV": -9.6, "upper_mark_eV": -1.2}, "N 2p": {"electrons_per_atom": 3.5, "centre_eV": -3.84, "lower_mark_eV": -9.2, "upper_mark_eV": -0.7}, "H 1s": {"electrons_per_atom": 0.7, "centre_eV": -5.72, "lower_mark_eV": -9.8, "upper_mark_eV": -3.1}, "Cl 3p": {"electrons_per_atom": 5.6, "centre_eV": -1.33, "lower_mark_eV": -3.7, "upper_mark_eV": -0.4}}, "shares_within_0.3_eV_of_the_valence_band_top_percent": {"C 2p": 35, "Cl 3p": 30, "N 2p": 18, "Hg 5d": 8, "H 1s": 1, "the rest": 7}, "shares_within_0.3_eV_of_the_conduction_band_bottom_percent": {"C 2p": 65, "N 2p": 31, "the rest": 4}, "shares_of_the_highest_filled_state_percent": {"Cl 3p": 35, "C 2p": 31, "N 2p": 17, "Hg 5d": 10, "H 1s": 1, "the rest": 6}, "shares_of_the_lowest_empty_state_percent": {"C 2p": 56, "N 2p": 40, "the rest": 4}}, "structure": {"cell": {"a": 6.857, "b": 9.273, "c": 10.656, "alpha": 110.76, "beta": 98.76, "gamma": 101.59}, "sites": [["Hg", "2i", -0.0049, 0.4056, 0.2852], ["C", "2i", 0.1071, 0.0505, 0.1328], ["C", "2i", 0.1493, 0.9285, 0.0247], ["C", "2i", 0.1973, 0.1044, 0.2831], ["C", "2i", 0.2078, 0.9932, 0.3421], ["C", "2i", 0.2803, 1.0494, 0.4845], ["C", "2i", 0.3261, 0.3156, 0.4945], ["C", "2i", 0.3228, 0.8572, 0.0377], ["C", "2i", 0.3454, 0.2138, 0.5617], ["C", "2i", 0.3429, 0.1361, 0.8504], ["C", "2i", 0.4652, 0.6538, 0.9351], ["C", "2i", 0.3583, 0.2803, 0.9572], ["C", "2i", 0.4981, 0.9354, 0.1464], ["N", "2i", 0.0368, 0.8815, 0.8965], ["N", "2i", 0.2497, 0.2627, 0.3584], ["N", "2i", 0.31, 0.7194, 0.9329], ["H", "2i", 0.1604, 0.8654, 0.2788], ["H", "2i", 0.286, 0.9644, 0.5325], ["H", "2i", 0.2074, 0.0767, 0.7652], ["H", "2i", 0.3704, 0.4448, 0.5514], ["H", "2i", 0.2377, 0.3405, 0.9602], ["H", "2i", 0.4121, 0.2637, 0.672], ["H", "2i", 0.4494, 0.5436, 0.8472], ["H", "2i", 0.5156, 0.052, 0.2259], ["Cl", "2i", 0.207, 0.6904, 0.5791], ["Cl", "2i", 0.17, 0.5734, 0.189]], "relaxed_in": "r²SCAN+rVV10", "starting_structure": "a measured one from the Crystallography Open Database"}, "ground_state": {"method": "r²SCAN+rVV10", "program": "our DFT code", "energy_above_hull_meV_per_atom": 281, "magnetic_order": "none"}, "notes_on_the_results": {"notes": ["The remaining notes are on the crystal's structure and ground state.", "The crystal's relaxation moved far from the starting structure.", "Its volume ends 6% smaller than in the measured structure from which it began. The calculation leaves out thermal and zero-point expansion."]}, "run_times": {"this_property": ["Our DFT code, r²SCAN+rVV10 single point with density of states (52 atoms, 36 k-points, 378-point k-mesh for the density of states): 94 s on 16 vCPUs (AMD EPYC)."]}}